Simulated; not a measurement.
{"formula": "BiZnF5", "space_group": "C2/c", "property": "relaxed structure and formation energy", "method": {"name": "r²SCAN", "program": "dft", "known_error": "On oxides and halides in our tests, it missed measured formation enthalpies by 0.07 eV per atom and volumes by 1% on average. Its competing phases and elements may have used any of our builds. Put on one zero, their energies agreed within 0.13 meV per atom in nine of ten, but about one magnetic run in fifty ended in another state."}, "notes": ["The values with spin–orbit coupling rest on a further run, with no atom moved. All the others leave it out. In our tests on four compounds of Pb, formation energies lay 0.12 eV per atom below measured enthalpies on average without the coupling, and 0.03 below with it.", "The hull is built from a list of measured and predicted phases of these elements, in the same method. Most of those were relaxed by a learned potential and then loosely by DFT, which in a few left the potential's cell as it was.", "Without spin–orbit coupling, which lowers free atoms of Tl, Pb, Bi and Po, the cohesive energy is too high.", "A label such as F1 counts that element's sites, in the structure's order.", "The formation energy is relative to rhombohedral Bi, hcp Zn and F₂ molecules.", "The relaxed crystal is itself among the listed phases, one from the Materials Project.", "Without spin–orbit coupling, the gap in r²SCAN of a compound of Pb, Bi or Po can be far wider than the real one, as it is in PbTe and Bi₂Te₃.", "With spin–orbit coupling a gap in r²SCAN is usually too narrow, so it needn't be nearer the real one than the gap without."], "values": {"formation_energy_eV_per_atom": -2.466, "energy_above_hull_meV_per_atom": 137, "cohesive_energy_eV_per_atom": 3.63, "band_gap_eV": 4.3, "gap_is_direct": false, "least_direct_gap_eV": 4.48, "density_g_per_cm3": 5.37, "volume_Å3_per_atom": 16.31, "magnetic_order": "none", "formation_energy_with_spin_orbit_eV_per_atom": -2.379, "band_gap_with_spin_orbit_eV": 3.66, "least_direct_gap_with_spin_orbit_eV": 3.8, "dimensions_of_bonding": 3, "is_polar": false, "nearest_neighbours_Å": {"Zn–F": 1.91, "Bi–F": 2.24}, "neighbours": {"Bi": "6 F (4 at 2.24 and 2 at 2.33 Å) [BiF₆ octahedron, angles 84 to 96°]", "Zn": "5 F (2 at 1.91, 2 at 1.97 and 1 at 2.26 Å)", "F1": "1 Zn at 2.26 Å and 2 Bi at 2.33 Å", "F2": "1 Zn at 1.97 Å and 1 Bi at 2.24 Å (Zn–F–Bi 146°)", "F3": "1 Zn at 1.91 Å and 1 Bi at 2.24 Å (Zn–F–Bi 155°)"}, "shortest_distances_of_other_pairs_Å": {"Bi–Zn": 3.85}, "lowest_mixture_of_other_formulas": [{"formula": "BiF3", "space_group": "Pnma", "share_of_atoms": 0.571, "formation_energy_eV_per_atom": -2.612, "structure_is_from": "the Materials Project"}, {"formula": "ZnF2", "space_group": "P4_2/mnm", "share_of_atoms": 0.429, "formation_energy_eV_per_atom": -2.591, "structure_is_from": "the Materials Project"}], "energy_above_that_mixture_meV_per_atom": 137}, "structure": {"cell": {"a": 9.204, "b": 6.627, "c": 8.488, "beta": 118.14}, "sites": [["Bi", "4a", 0, 0, 0], ["Zn", "4e", 0, 0.4853, 0.25], ["F", "4e", 0, 0.1443, 0.25], ["F", "8f", 0.0384, 0.3179, 0.9395], ["F", "8f", 0.2302, 0.4362, 0.3366]], "relaxed_in": "r²SCAN", "before_relaxation": {"source": "a calculated one from the Materials Project", "space_group": "C2/c", "cell": {"a": 9.374, "b": 6.882, "c": 8.587, "beta": 117.74}, "sites": [["Bi", "4a", 0, 0, 0], ["Zn", "4e", 0, 0.4931, 0.25], ["F", "4e", 0, 0.1412, 0.25], ["F", "8f", 0.0211, 0.3132, 0.9355], ["F", "8f", 0.2306, 0.4503, 0.3541]]}}, "notes_on_the_results": {"notes": ["DFT reaches this structure both by itself and after a learned potential has taken the relaxation's first steps. No distortion of lower symmetry was looked for, except any that an order of spins or orbitals brings, so the crystal may be unstable against one.", "Through its 6 F, Bi shares corners with 2 Bi (Bi–F–Bi 131°) and 6 Zn. Through its 5 F, Zn shares corners with 6 Bi.", "Another structure of this formula, one from the Materials Project in space group C2/c too but with its atoms arranged differently, lies 76 meV per atom below the crystal. That structure has a formation energy of −2.542 eV per atom and 15.4 Å³ per atom, and is listed with 14 atoms in its primitive cell. On its own mesh of k-points, that structure's gap is 4.5 eV in r²SCAN.", "No moments survive from a start with parallel spins.", "The band gap is indirect, from the zone-boundary point k = (1, 0, 0) to the zone-boundary point k = (0.5, 0.5, 0). The least direct gap lies at the zone-boundary point k = (0.5, 0.5, 0). Here k is in the reciprocal axes of the conventional cell."]}, "run_times": {"relaxation_and_ground_state": ["The learned potential PET-MAD, first guess at the structure, which DFT may not use (14 atoms): 15 s on 4 vCPUs (Intel Xeon).", "r²SCAN single point, 3 runs (14 atoms): from 8 s (32 k-points) to 20 s (48 k-points, spin-polarised) on 4 vCPUs (Intel Xeon), summing to 47 s.", "r²SCAN single point (14 atoms, 189 k-points): 8 s on 16 vCPUs (Intel Xeon).", "r²SCAN relaxation (14 atoms, 48 k-points, 6 steps): 5 s on 16 vCPUs (Intel Xeon).", "r²SCAN relaxation (14 atoms, 32 k-points, 6 steps): 15 s on 4 vCPUs (Intel Xeon).", "r²SCAN single point with band energies (14 atoms, 48 k-points, bands at 92 k-points): 8 s on 16 vCPUs (Intel Xeon).", "r²SCAN single point with band energies (14 atoms, 48 k-points, bands at 47 k-points): 18 s on 4 vCPUs (Intel Xeon).", "r²SCAN+SOC single point with band energies, 2 runs (14 atoms, 32 k-points): 9 s (bands at 10 k-points) and 16 s (with a search for the band edges over many further k-points) on 16 vCPUs (Intel Xeon).", "Together these used 19 vCPU-minutes."]}}